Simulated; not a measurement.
{"formula": "VNi9Ga2", "space_group": "P4/mmm", "property": "magnetocrystalline anisotropy and orbital moments", "method": {"name": "r²SCAN with spin–orbit coupling, in the projected form, by second variation, summed by tetrahedra, without the spins' canting", "program": "dft", "known_error": "On 20 ferromagnetic metals in our tests, given their measured structures and orders, it had the measured easy direction for 16 and the anisotropy constant within a factor of two for 10, but another order can reverse its sign. r²SCAN has no unique form for spins that can tilt. On 60 random magnets with small cells, in the DFT code but with smearing, older PAW data and coarser k-meshes, the spin–orbit part in its multicollinear form, which we trust less, differed from the projected form's by a median of 21%, and had the other sign for 6."}, "notes": ["The anisotropy is for 0 K, and includes the dipolar energy. We haven't tested the orbital moments against measurements."], "caution": "The crystal's structure or ground state is in some doubt; see the notes after the results.", "values": {"anisotropy_constant_MJ_per_m3": -0.021, "anisotropy_energy_meV_per_magnetic_atom": -0.0035, "easy_plane_at_right_angles_to": "c", "direction_is_clear_of_the_k_point_error": true, "spin_magnetisation_T": 0.08, "orbital_moments_μB": {"spins along c": {"Ni1": 0.003, "Ni2": 0.015, "Ni3": 0.01, "Ni4": 0.004}, "spins along a": {"Ni1": 0.0, "Ni2": 0.015, "Ni3": 0.016, "Ni4": 0.004}}}, "structure": {"cell": {"a": 3.535, "c": 10.528}, "sites": [["V", "1a", 0, 0, 0], ["Ni", "1c", 0.5, 0.5, 0], ["Ni", "2e", 0, 0.5, 0.5], ["Ni", "2h", 0.5, 0.5, 0.3321], ["Ni", "4i", 0, 0.5, 0.1623], ["Ga", "2g", 0, 0, 0.3342]], "relaxed_in": "r²SCAN", "starting_structure": "a calculated one, made by putting other elements into a structure from the Materials Project or the Crystallography Open Database and relaxing it with the learned potential PET-OMat"}, "ground_state": {"method": "r²SCAN", "program": "dft", "energy_above_hull_meV_per_atom": 0, "magnetic_order": "ferrimagnetic", "kind_of_order_is_decided_in_this_method": false}, "notes_on_the_results": {"notes": ["In the calculated order, spins are parallel out to 3.54 Å, and opposed in all of the Ni3–V pairs at 4.30 Å and in none of the Ni2–Ni3 pairs at 4.33 Å. An element's sites are numbered as they come in the structure. The real crystal's pattern can be another.", "Spin–orbit coupling is added to the collinear state by second variation. In r²SCAN the spin moments within atomic spheres are V −0.14, Ni1 0.04, Ni2 0.25, Ni3 0.20, Ni4 0.07 μB. The magnetic atoms are taken to be those of V, Ni2 and Ni3.", "The spins lie in the plane at right angles to c. Along c they cost 0.0035 meV per magnetic atom more, so K = −0.0214 MJ/m³, to within about 0.0095 from the k-points and how they are summed.", "In meV per magnetic atom, the energy along a less that along c is made of −0.0014 from spin–orbit coupling in second variation with smearing, −0.0019 from removing the smearing and −0.0003 from the dipolar fields between the atoms (without a sample's shape). Half the change in each element's spin–orbit energy is V +0.0001, Ni −0.0008, Ga +0.0001. That splits what two elements cause together equally between them, and would add up to the first part if second order were exact. Here the shares add up to −0.0007, which is far from it, so they are at best a rough guide to which element causes the anisotropy.", "Orbital moments are means over a site's atoms, projected on orthogonalised (Löwdin) atomic orbitals, in second variation, and positive where parallel to the atom's spin.", "The anisotropy field 2|K|/M would be 0.71 T, but no field, magnetic hardness or energy product is given as a value where μ₀M is under 0.2 T.", "The dipolar part is summed over the spin density of the run without spin–orbit coupling. It leaves out each atom's field on itself, taking an atom to be all the points that lie nearest to it.", "In its projected form, r²SCAN sees the spin density only along the direction that is being tested, so a tilt of the spins away from that direction has no exchange field. Symmetry lets the spins cant when they lie along some of these directions. The projected form leaves out the energy of that canting, which can exceed the whole anisotropy, and reverse its sign.", "By the DFT code's own check, second variation's spin–orbit part may be off even in sign, through terms of higher order in the coupling or too coarse a k-mesh.", "The finest k-mesh has 2,304 points. The directions' energies are summed on it by tetrahedra, which have no smearing but converge more slowly with the k-mesh. The density, the spin and orbital moments and the elements' shares have a Gaussian smearing of 0.1 eV. The PAW data and the cutoff, of 528 eV, are the defaults of the DFT code.", "The remaining notes are on the crystal's structure and ground state.", "The magnetic order is undecided, since the lowest states are too close to rank with confidence. DFT often gives a metal weak moments that the real one lacks, so this one's may not be real."]}, "run_times": {"this_property": ["r²SCAN single point (12 atoms, 288 k-points, spin-polarised): 46 s on 4 vCPUs (Intel Xeon).", "NumPy and SciPy, dipolar sum over the spin density: 9 s on 4 vCPUs (Intel Xeon).", "r²SCAN single point with force-theorem magnetic anisotropy, continued from the converged state (12 atoms, 288 k-points, 2,304-point k-mesh for the non-self-consistent bands, spin-polarised): 8.4 min on 4 vCPUs (Intel Xeon).", "Together these used 37 vCPU-minutes."]}}